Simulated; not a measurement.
{"formula": "KLiThTe3", "space_group": "P2_1/m", "property": "electric field gradients and quadrupole couplings", "method": {"name": "r²SCAN+rVV10", "program": "dft", "known_error": "In our tests on 74 crystals, 83 quadrupole couplings of various elements lay typically 10% from the measured ones, and within 25% four times in five, though small ones can be far off."}, "notes": ["The gradients are for atoms at rest. Vzz is the tensor's principal value of largest size. A coupling is the size of eQVzz/h, for the isotope's tabulated quadrupole moment Q (Stone, IAEA, INDC(NDS)-0833, 2021). A site's number counts its element's sites in the structure's order.", "Spin–orbit coupling is left out, which can move the gradients at and beside Th and Te. In our tests it moved some heavy elements' by next to nothing, and Bi's in Bi₂Se₃ by over half.", "We haven't compared a gradient at Th with measurement, so the known error doesn't cover it.", "The remaining notes are on the crystal's structure and ground state.", "The gap in r²SCAN+rVV10 is typically 20 to 30% too narrow, by our tests.", "With spin–orbit coupling a gap in r²SCAN+rVV10 is usually too narrow, so it needn't be nearer the real one than the gap without."], "caution": "Some of these results are doubtful; see the notes after them.", "structure": {"cell": {"a": 9.561, "b": 4.576, "c": 10.078, "beta": 104.34}, "sites": [["K", "2e", 0.1966, 0.25, 0.2493], ["Li", "2e", 0.0809, 0.25, 0.5902], ["Th", "2e", 0.68, 0.25, 0.1617], ["Te", "2e", 0.1105, 0.25, 0.8731], ["Te", "2e", 0.5495, 0.25, 0.8352], ["Te", "2e", 0.7841, 0.25, 0.4722]], "relaxed_in": "r²SCAN+rVV10", "starting_structure": "a calculated one from the Alexandria database"}, "values": {"sites": {"K": {"Vzz_1e21_V_per_m2": 0.45, "asymmetry": 0.57, "isotope": "39K", "quadrupole_coupling_size_MHz": 0.655, "highest_NQR_line_MHz": 0.345}, "Li": {"Vzz_1e21_V_per_m2": 0.035, "asymmetry": 0.81, "Vzz_axis": "along c (towards a neighbouring Te)", "isotope": "7Li", "quadrupole_coupling_size_MHz": 0.034, "highest_NQR_line_MHz": 0.019}, "Th": {"Vzz_1e21_V_per_m2": 6.88, "asymmetry": 0.68, "isotope": "229Th", "quadrupole_coupling_size_MHz": 517, "highest_NQR_line_MHz": 144}, "Te1": {"Vzz_1e21_V_per_m2": 1.58, "asymmetry": 0.36}, "Te2": {"Vzz_1e21_V_per_m2": -1.6, "asymmetry": 0.66}, "Te3": {"Vzz_1e21_V_per_m2": -5.05, "asymmetry": 0.6}}}, "ground_state": {"method": "r²SCAN+rVV10", "program": "dft", "energy_above_hull_meV_per_atom": 15, "magnetic_order": "none"}, "notes_on_the_results": {"notes": ["Where the asymmetry is near 1, Vzz's sign and axis say little."]}, "run_times": {"this_property": ["r²SCAN+rVV10 single point with electric field gradients (12 atoms, 80 k-points): 11 s on 16 vCPUs (Intel Xeon)."]}}